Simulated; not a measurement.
{"formula": "ScTiIrO6", "space_group": "P-31c", "property": "phonon spectrum", "method": {"name": "harmonic phonons by finite displacements in r²SCAN", "program": "Our DFT code for the forces and phonopy 4.13 for the interpolation, with our own scripts for the force constants and sums", "known_error": "In our tests of r²SCAN, 11 of 136 crystals with a measured structure had an imaginary mode, and in 7 crystals whose lowest mode was at 20i to 73i cm⁻¹, VASP's lay within 9 cm⁻¹ of it."}, "notes": ["The force constants are from frozen waves at 4 distinct wavevectors, on a superlattice that is at least 10 Å across.", "The electrons are smeared by 0.15 eV, which weakens any anomaly that comes from the Fermi surface.", "The zone's boundary is listed only where a wave doubles the cell.", "The k-points can move a metal's low modes far: in our tests a denser mesh raised one by half in one metal, and made a large imaginary one real in another.", "The spectrum is that of this magnetic state, and weak moments that the real metal lacks could hide an instability.", "The dispersion's lines are in the reciprocal axes of the conventional cell, and run from Γ up to the wave that doubles the primitive cell. A point with * is interpolated, which is least sure for the lowest branches, and can make a real mode imaginary.", "A negative frequency is an imaginary one.", "The values leave out spin–orbit coupling.", "The remaining notes are on the crystal's structure and ground state.", "The magnetic orders were compared without spin–orbit coupling, which is strong on Ir, and can change which is lowest.", "r²SCAN can choose the wrong magnetic order, or give one to a crystal that really has none."], "caution": "Some of these results are doubtful; see the notes after them.", "values": {"has_imaginary_modes": true, "most_imaginary_frequency_cm-1": -174, "most_imaginary_at": "M", "highest_frequency_cm-1": 722, "optical_frequencies_at_gamma_cm-1": [-150, -150, -37, -37, 106, 106, 107, 125, 166, 199, 199, 240, 240, 241, 260, 280, 280, 292, 292, 296, 296, 306, 306, 312, 332, 361, 387, 387, 390, 390, 395, 409, 411, 419, 419, 451, 451, 528, 528, 545, 545, 552, 563, 585, 585, 595, 595, 626, 631, 706, 718], "frequencies_at_zone_boundary_cm-1": {"M": [-174, -135, 75, 89, 99, 104, 121, 127, 127, 140, 169, 189, 199, 207, 212, 228, 231, 240, 264, 266, 267, 276, 290, 291, 298, 307, 325, 333, 368, 381, 415, 418, 419, 426, 428, 430, 463, 468, 469, 480, 520, 540, 550, 560, 574, 574, 574, 580, 585, 590, 636, 640, 686, 711], "L": [-156, -156, 86, 86, 101, 101, 124, 124, 149, 149, 167, 167, 191, 191, 215, 215, 250, 250, 266, 266, 274, 274, 281, 281, 314, 314, 323, 323, 373, 373, 417, 417, 423, 423, 428, 428, 465, 465, 476, 476, 540, 540, 550, 550, 561, 561, 580, 580, 592, 592, 638, 638, 699, 699], "A": [-112, -112, -112, -112, 77, 77, 77, 77, 91, 91, 134, 134, 224, 224, 224, 224, 259, 259, 280, 280, 280, 280, 306, 306, 306, 306, 313, 313, 383, 383, 388, 388, 388, 388, 411, 411, 436, 436, 436, 436, 537, 537, 537, 537, 558, 558, 591, 591, 591, 591, 629, 629, 711, 711]}, "dispersion_cm-1": {"(ζ, 0, 0)": {"ζ = 0": [-150, -150, -37, -37, 0, 0, 0, 106, 106, 107, 125, 166, 199, 199, 240, 240, 241, 260, 280, 280, 292, 292, 296, 296, 306, 306, 312, 332, 361, 387, 387, 390, 390, 395, 409, 411, 419, 419, 451, 451, 528, 528, 545, 545, 552, 563, 585, 585, 595, 595, 626, 631, 706, 718], "ζ = 1/4*": [-129, -111, 58, 75, 84, 102, 104, 122, 122, 129, 137, 165, 204, 208, 229, 233, 237, 239, 258, 259, 263, 284, 287, 301, 301, 308, 316, 316, 370, 390, 397, 400, 413, 417, 423, 430, 440, 448, 454, 456, 528, 539, 540, 543, 552, 562, 580, 589, 599, 602, 630, 638, 699, 705], "ζ = 1/2": [-174, -135, 75, 89, 99, 104, 121, 127, 127, 140, 169, 189, 199, 207, 212, 228, 231, 240, 264, 266, 267, 276, 290, 291, 298, 307, 325, 333, 368, 381, 415, 418, 419, 426, 428, 430, 463, 468, 469, 480, 520, 540, 550, 560, 574, 574, 574, 580, 585, 590, 636, 640, 686, 711]}, "(ζ, ζ, 0)": {"ζ = 0": [-150, -150, -37, -37, 0, 0, 0, 106, 106, 107, 125, 166, 199, 199, 240, 240, 241, 260, 280, 280, 292, 292, 296, 296, 306, 306, 312, 332, 361, 387, 387, 390, 390, 395, 409, 411, 419, 419, 451, 451, 528, 528, 545, 545, 552, 563, 585, 585, 595, 595, 626, 631, 706, 718], "ζ = 1/3*": [-140, -140, 73, 78, 97, 97, 118, 118, 140, 158, 158, 180, 180, 203, 209, 209, 237, 251, 260, 260, 269, 279, 279, 306, 306, 310, 334, 334, 355, 369, 417, 417, 423, 428, 432, 432, 474, 476, 476, 481, 535, 541, 541, 551, 551, 581, 581, 583, 586, 586, 641, 641, 688, 718], "ζ = 1/2": [-174, -135, 75, 89, 99, 104, 121, 127, 127, 140, 169, 189, 199, 207, 212, 228, 231, 240, 264, 266, 267, 276, 290, 291, 298, 307, 325, 333, 368, 381, 415, 418, 419, 426, 428, 430, 463, 468, 469, 480, 520, 540, 550, 560, 574, 574, 574, 580, 585, 590, 636, 640, 686, 711]}, "(0, 0, ζ)": {"ζ = 0": [-150, -150, -37, -37, 0, 0, 0, 106, 106, 107, 125, 166, 199, 199, 240, 240, 241, 260, 280, 280, 292, 292, 296, 296, 306, 306, 312, 332, 361, 387, 387, 390, 390, 395, 409, 411, 419, 419, 451, 451, 528, 528, 545, 545, 552, 563, 585, 585, 595, 595, 626, 631, 706, 718], "ζ = 1/4*": [-139, -139, -74, -74, 51, 51, 52, 97, 97, 105, 126, 154, 207, 207, 237, 237, 247, 262, 278, 278, 287, 287, 301, 301, 307, 307, 312, 322, 370, 387, 387, 389, 389, 392, 410, 411, 424, 424, 447, 447, 530, 530, 543, 543, 554, 562, 587, 587, 594, 594, 627, 631, 707, 716], "ζ = 1/2": [-112, -112, -112, -112, 77, 77, 77, 77, 91, 91, 134, 134, 224, 224, 224, 224, 259, 259, 280, 280, 280, 280, 306, 306, 306, 306, 313, 313, 383, 383, 388, 388, 388, 388, 411, 411, 436, 436, 436, 436, 537, 537, 537, 537, 558, 558, 591, 591, 591, 591, 629, 629, 711, 711]}}, "density_of_states": {"bin_width_cm-1": 40, "percent_of_modes": [0, 2, 7, 6, 4, 7, 9, 10, 2, 5, 11, 7, 0, 9, 9, 4, 0, 4, 0], "percent_imaginary": 4.1}, "mean_frequency_cm-1": null, "zero_point_energy_meV_per_atom": null, "vibrational_entropy_J_per_K_mol_atoms": null, "isochoric_heat_capacity_J_per_K_mol_atoms": null}, "structure": {"cell": {"a": 5.027, "c": 9.184}, "sites": [["Sc", "2b", 0, 0, 0], ["Ti", "2c", "1/3", "2/3", 0.25], ["Ir", "2d", "2/3", "1/3", 0.25], ["O", "12i", 0.0004, 0.3446, 0.1343]], "relaxed_in": "r²SCAN", "starting_structure": "a calculated one from the Alexandria database"}, "ground_state": {"method": "r²SCAN", "program": "our DFT code", "energy_above_hull_meV_per_atom": 74, "magnetic_order": "antiferromagnetic", "kind_of_order_is_decided_in_this_method": false}, "notes_on_the_results": {"notes": ["The imaginary modes weren't calculated again with more k-points, although too few can make one where the bands are steep.", "There are imaginary modes at 4 of the 4 wavevectors that were calculated. The lowest calculated mode is 174i cm⁻¹ at M. It has 55% of its kinetic energy on Ti, 33% on O and 12% on Ir. Ti moves furthest. So in r²SCAN the crystal would distort at 0 K, but that functional can invent such a mode in a magnetic metal. In our test it gave a stable ferromagnet (hcp Co) a mode of about 250i cm⁻¹ in two codes, where PBEsol has a real one at 266 cm⁻¹.", "The sums over the modes don't count as values, since they need every mode to be real. With every imaginary mode, which is 4.1% of all, taken as a real one of the same size, the sums over the zone give a mean frequency of 353 cm⁻¹, a zero-point energy of 65.7 meV per atom, and at 298 K an entropy of 19.1 and a heat capacity of 19.2 J/(K·mol of atoms). The lowest gap in the spectrum runs from 336 to 350 cm⁻¹.", "It's calculated as a metal, without LO–TO splitting, so if the real crystal has a gap, the top of each band of modes may be too low.", "The forces are those of its calculated antiferromagnetic order at 0 K.", "The remaining notes are on the crystal's structure and ground state.", "The magnetic order is undecided, since the lowest states are too close to rank with confidence.", "The Ir ions lie on a symmetry axis and, by a rough count from the net moment, may have their d level partly filled, and no run started from a Jahn–Teller distortion that alternates from ion to ion. So r²SCAN could have missed a gap that needs such a distortion, or an order of the orbitals or charges.", "Without a U, the gap in r²SCAN of a compound with moments on an open d shell can be several times too narrow.", "By the formula's charges, its Ir has four 5d electrons, and in an octahedron spin–orbit coupling usually leaves such an ion with no moment (J = 0). So the real crystal may well have no moments on Ir, and no order of them. In our tests K₂OsBr₆ and Ba₂YIrO₆ kept their moments even with the coupling, though both are really non-magnetic (Warzanowski et al., doi:10.1103/PhysRevB.108.125120, 2023; and Hammerath et al., arXiv:1707.06027, 2017)."]}, "run_times": {"this_property": ["Our DFT code, r²SCAN single point, 48 runs (spin-polarised): from 13 s (18 atoms, 256 k-points) to 6.1 min (36 atoms, 128 k-points) on 16 vCPUs, summing to 2.3 h.", "phonopy, phonon spectrum and thermal properties from given force constants (18 atoms): 2 s on 4 vCPUs (AMD EPYC).", "phonopy, phonon density of states from given force constants (18 atoms): 2 s on 4 vCPUs (AMD EPYC).", "phonopy, phonon dispersion from given force constants (18 atoms): 2 s on 4 vCPUs (AMD EPYC).", "Together these used 37 vCPU-hours."]}}